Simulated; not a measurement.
{"formula": "MgGaRhO4", "space_group": "Imma", "property": "orbital make-up of the electronic states", "method": {"name": "r²SCAN, with Löwdin's projections of the states", "program": "our DFT code", "known_error": "In our tests on 61 crystals, our DFT code and VASP agreed within 0.05 eV on a centre and 1 point on a share nine times in ten, but another choice of orbitals often changes a share by 10 to 60% of itself, and typically moves a centre by 0.1 eV, or by 0.3 for an early metal's d and 0.7 for a metal's p."}, "notes": ["Our DFT code projects the states on free atoms' orbitals, made orthogonal by Löwdin's method, and our own script averages over energy, so counts and shares are approximate.", "A shell's centre is the mean energy of the middle 80% of its filled states, over all its element's atoms, and its marks are the means around their 10% and 90% points. Its count includes its share of the bonds, so a formally empty shell has one too.", "What a shell has below the lowest energy that is counted, as in the 2s bands of N, O and F, is left out, so its count can be short.", "Energies are from the valence-band top, and states are counted down to −12 eV, or −17 for Ga 4s. A shell may have gaps between its marks, so its centre is a mean and needn't be a level. Weight in a distant band can pull a mark far out, and the centre too.", "The shares of the highest filled and the lowest empty state are means over any states that are degenerate with them. Those within 0.3 eV can differ, since a flatter band nearby can outweigh that state.", "The rest of the states lies in shells that aren't named, such as most elements' outer s, or in no orbital, as between the atoms. Most metals' empty p shells aren't projected on, so their neighbours' counts and shares take in part of that weight."], "caution": "The crystal's structure or ground state is in some doubt; see the notes after the results.", "structure": {"cell": {"a": 5.859, "b": 5.975, "c": 8.351}, "sites": [["Mg", "4c", 0.25, 0.25, 0.25], ["Ga", "4e", 0, 0.25, 0.637], ["Rh", "4a", 0, 0, 0], ["O", "8h", 0, 0.0114, 0.2457], ["O", "8i", 0.2409, 0.25, 0.0006]], "relaxed_in": "r²SCAN", "starting_structure": "a calculated one from the Alexandria database"}, "values": {"filled_shells": {"Ga 4s": {"electrons_per_atom": 0.5, "centre_eV": -7.4, "lower_mark_eV": -8.3, "upper_mark_eV": -3.6}, "Ga 4p": {"electrons_per_atom": 0.7, "centre_eV": -5.49, "lower_mark_eV": -7.0, "upper_mark_eV": -2.5}, "Rh 4d": {"electrons_per_atom": 7.3, "centre_eV": -2.54, "lower_mark_eV": -6.4, "upper_mark_eV": -0.6}, "O 2p": {"electrons_per_atom": 5.1, "centre_eV": -4.43, "lower_mark_eV": -6.9, "upper_mark_eV": -2.2}}, "shares_within_0.3_eV_of_the_valence_band_top_percent": {"Rh 4d": 61, "O 2p": 37, "the rest": 2}, "shares_within_0.3_eV_of_the_conduction_band_bottom_percent": {"Rh 4d": 56, "O 2p": 13, "Ga 4p": 7, "Ga 4s": 7, "the rest": 16}, "shares_of_the_highest_filled_state_percent": {"Rh 4d": 59, "O 2p": 40, "the rest": 1}, "shares_of_the_lowest_empty_state_percent": {"Rh 4d": 58, "O 2p": 9, "Ga 4p": 8, "Ga 4s": 7, "the rest": 17}}, "ground_state": {"method": "r²SCAN", "program": "our DFT code", "energy_above_hull_meV_per_atom": 0, "magnetic_order": "none"}, "notes_on_the_results": {"notes": ["The remaining notes are on the crystal's structure and ground state.", "In our tests on compounds of Rh, Ir, Pd, Pt or Au with oxygen or a halogen, so narrow a gap in r²SCAN was typically 45 to 65% narrower than HSE06's, which may itself be too wide."]}, "run_times": {"this_property": ["Our DFT code, r²SCAN single point with density of states (14 atoms, 6×6×6 k-mesh, 12×12×12 k-mesh for the density of states): 18 s on 16 vCPUs (AMD EPYC)."]}}